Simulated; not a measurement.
{"property": "hyperfine couplings of a paramagnetic defect, as ESR and ENDOR would see them", "host": "monoclinic HfO₂", "formula": "HfO2", "defect": "Bi on a site of Hf", "symbol": "Bi_Hf", "charge": 0, "spin_S": "1/2", "method": "Every coupling is calculated by DFT, and not measured, in the plane-wave PAW program VASP 6.6.1 (a patched build), with the tensors as in Szász, Hornos, Marsman and Gali (Phys. Rev. B 88, 075202). Each is under its method's name: the screened hybrid HSE06; DD-PBE0, an unscreened hybrid with a share of 1/ε∞ = 0.22 of exact exchange (with ε∞ from r²SCAN in our DFT code); the meta-GGA r²SCAN; or the GGA PBEsol. With less exact exchange a trapped carrier tends to spread further. The cell has 144 sites, on r²SCAN's lattice from our DFT code, with the Γ point alone, a cutoff of 400 eV and the PAW files Bi_d, Hf_sv and O. The starting structure and the spin came from an earlier search over sites, shapes and spins, in r²SCAN and HSE06 in our DFT code. HSE06 relaxed it at that spin, aiming at forces under 0.05 eV/Å. Each method was then made self-consistent at that one structure and spin, from HSE06's orbitals. The contact term includes VASP's perturbative term for the core's polarisation at O, which VASP finds with a GGA's potential in every method. It leaves out the frozen core's polarisation at Bi and Hf. No quadrupole coupling is given for Bi and Hf, as the field gradient there depends too much on the PAW file or on spin–orbit coupling. The calculation is scalar-relativistic, with no spin–orbit coupling, and so has no g shift and no orbital term. It has no vibrations either. Nuclear spins, moments and abundances are from EasySpin's table, after Stone (IAEA INDC(NDS)-0658 and 0650).", "lab_check": "For nuclei other than transition-metal guests' own, the method passed its check against 73 measured couplings of 45 centres: HSE06's median error in a coupling's size was 7%, with 65 within 30%. DD-PBE0's was 7%, r²SCAN's 10% and PBEsol's 19%. HSE06's median error in 16 measured quadrupole couplings' sizes was 8%, and 58 of 71 centres had the point group of their source's model. Signs weren't checked, and many of the measured values were read from abstracts or from others' tables. Another 8 measured centres have no finished calculation.", "known_error": "In tests in HSE06 on a few centres, the largest coupling of the atom with the most spin changed by up to 7% in a cell twice as large (5 centres, in SiC, AlN, Si₃N₄ and HfO₂), by up to 3% with a higher cutoff and finer grids (9 centres), and by under 1% when relaxed further (10). In the first two of those tests, weaker couplings changed by up to 11% and 6%. All of those were at the Γ point. For five more centres in smaller cells of InGaZnO₄, In₂O₃ and ZnO, three of them at a mean-value point, the higher cutoff and finer grids changed none by over 4%. In narrower gaps the spin reaches further, and the errors are larger: for Se⁺ in Si, in PBEsol, 512 sites on a mesh changed the nearest Si's coupling by about 20%, and a weaker one by over a factor of two. Each PAW file was tested on a few small radicals or free ions, against all-electron X2C in PySCF in the same functional, with the coupling's operator by our own code. Each isotope below has VASP's error in a for the worst test with s-like spin, and for the worst with pure p or d spin, whose a comes from polarisation alone, where there was such a test. Those errors are percentages of the all-electron HSE06 value, and a positive one lies on the side away from zero. With p or d spin, much of r²SCAN's and PBEsol's difference from HSE06 in a is this error in the core's treatment, so b and the atoms' spins compare the functionals more fairly. The field gradients weren't tested in that way. Quadrupole couplings of B, Zn, Ga, Ge and In may be somewhat off. Searching 47 defects again, with three times the random moves, found a state that was over 0.1 eV lower at 5 of their 154 stable charges (3%), all in oxides.", "definitions": "Couplings are for H = S·A·I, with the state's whole spin S, and include the sign of the isotope's magnetic moment. The isotropic part a is the contact term. The axial part b is half of the dipolar principal value of largest size, so an axial tensor has a + 2b along its axis and a − b across it. At g = 2, 28.0 MHz splits a line by 1 mT. Vzz is the electric field gradient's principal value of largest size, and η is |Vxx − Vyy|/|Vzz|. In the methods other than HSE06, b and Vzz are from the principal values whose axes lie nearest to HSE06's. An atom's spin is the net spin, in electrons, of all the space that is nearer to it than to any other atom, so a vacancy's is shared among its neighbours. The parts by angular momentum are those within its PAW sphere, which misses much of a diffuse orbital and can take in some of a neighbour's. Places are in Å from the defect's middle. They and the axes are in the Cartesian frame of the primitive cell below. A small v is a vacancy.", "notes": ["In the search this charge was never the lowest, at any Fermi level in the gap, so it would be seen only out of equilibrium, as after light or irradiation."], "structure_in_HSE06": {"in_words": "One Bi lies on a 7-fold site of Hf, with 7 O at 2.12 to 2.41 Å.", "atoms_as_element_x_y_z_spin": ["Bi 0.00 0.00 0.00 0.24", "O 1.81 -1.07 0.30 0.11", "O 1.14 1.63 -0.77 0.11", "O 0.73 0.70 1.95 0.08", "O -0.76 -1.51 -1.50 0.13", "O -1.67 1.19 1.02 0.09", "O -1.19 -1.59 1.22 0.07", "O -1.23 1.13 -1.74 0.07"]}, "spin_on_all_atoms_by_element": {"HSE06": {"Bi": 0.24, "Hf": 0.02, "O": 0.74}, "DD-PBE0": {"Bi": 0.24, "Hf": 0.02, "O": 0.74}, "r²SCAN": {"Bi": 0.23, "Hf": 0.02, "O": 0.75}, "PBEsol": {"Bi": 0.21, "Hf": 0.03, "O": 0.76}}, "isotopes": {"²⁰⁹Bi": {"I": "9/2", "γ/2π_MHz/T": 6.962, "Q_barn": -0.516, "natural_abundance_percent": 100.0, "tests_on_radicals": {"with s-like spin": {"all_electron_a_in_HSE06_MHz": 4787, "VASP's_error_percent": {"HSE06": 11, "r²SCAN": 16, "PBEsol": 15}}, "with pure p spin": {"all_electron_a_in_HSE06_MHz": -1416, "VASP's_error_percent": {"HSE06": 11, "r²SCAN": 11, "PBEsol": 9}}, "VASP's_error_in_b_in_HSE06_percent": 3}}, "¹⁷O": {"I": "5/2", "γ/2π_MHz/T": -5.774, "Q_barn": -0.0256, "natural_abundance_percent": 0.038, "tests_on_radicals": {"with s-like spin": {"all_electron_a_in_HSE06_MHz": -275, "VASP's_error_percent": {"HSE06": 3, "r²SCAN": 15, "PBEsol": 6}}, "with pure p spin": {"all_electron_a_in_HSE06_MHz": -58.8, "VASP's_error_percent": {"HSE06": 5, "r²SCAN": 69, "PBEsol": 19}}, "VASP's_error_in_b_in_HSE06_percent": 2}}, "¹⁷⁷Hf": {"I": "7/2", "γ/2π_MHz/T": 1.728, "Q_barn": 3.37, "natural_abundance_percent": 18.6, "tests_on_radicals": {"with pure d spin": "none", "with s-like spin": {"all_electron_a_in_HSE06_MHz": 511, "VASP's_error_percent": {"HSE06": 10, "r²SCAN": 10, "PBEsol": 12}}, "VASP's_error_in_b_in_HSE06_percent": -7}}}, "about_the_shells": "No symmetry was imposed on the runs. The approximate point group has those of the crystal's operations that keep the nearby atoms within 0.07 Å (0.2 Å in a flexible network, if its bonds match), and the main spins and their couplings within 15%, in HSE06 or on a mesh if one was run. Spins and tensors are averaged over it, since the supercell and its k-point often have less symmetry than the defect. Where they split like nuclei by more than that, the group found is too low. A shell is the nuclei of one element that lie about as far from the defect's middle and whose principal values match within about 5% of the largest, by symmetry or by chance. Its values are their mean, and its place, neighbours and axis are those of one of them. Only the defect's own atoms, those with the most spin and the most strongly coupled are given, and none that lies nearly as close to the defect's image in the next cell. The values are for one frozen structure, whose spin can be gathered on fewer atoms than ESR finds. A real centre that hops or tunnels between like distortions shows their average, and one on another of the host's sites may differ.", "approximate_point_group": "C1", "shells": [{"nucleus": "²⁰⁹Bi", "count": 1, "role": "the defect's own and the one with the most spin in HSE06", "place_Å": "0.00 0.00 0.00", "neighbours": "7 O at 2.12 to 2.41 Å", "spin_on_each_atom": {"HSE06": 0.239, "DD-PBE0": 0.236, "r²SCAN": 0.225, "PBEsol": 0.208}, "spin_in_its_sphere_in_HSE06": {"s": 0.268, "p": -0.014, "d": -0.002}, "isotropic_a_MHz": {"HSE06": 30217, "DD-PBE0": 29749, "r²SCAN": 29143, "PBEsol": 25305}, "axial_b_MHz": {"HSE06": 26.7, "DD-PBE0": 26.0, "r²SCAN": 24.7, "PBEsol": 21.1}, "principal_values_in_HSE06_MHz": [30270, 30201, 30179]}, {"nucleus": "¹⁷O", "count": 1, "place_Å": "-0.76 -1.51 -1.50", "from_the_nearest_atom_with_the_most_spin_Å": 2.26, "neighbours": "3 Hf at 2.15 to 2.22 Å, 1 Bi at 2.26 Å and 1 O at 2.47 Å", "spin_on_each_atom": {"HSE06": 0.134, "DD-PBE0": 0.134, "r²SCAN": 0.131, "PBEsol": 0.125}, "spin_in_its_sphere_in_HSE06": {"s": 0.008, "p": 0.115}, "isotropic_a_MHz": {"HSE06": -59.0, "DD-PBE0": -57.1, "r²SCAN": -59.6, "PBEsol": -42.6}, "core's_part_of_a_in_HSE06_MHz": 18.6, "axial_b_MHz": {"HSE06": -22.5, "DD-PBE0": -22.3, "r²SCAN": -21.8, "PBEsol": -19.7}, "principal_values_in_HSE06_MHz": [-104, -36.5, -36.4], "axis_of_b_in_HSE06": "0.42 0.63 0.65", "quadrupole_coupling_eQVzz/h_MHz": {"HSE06": -2.33, "DD-PBE0": -2.3, "r²SCAN": -2.19, "PBEsol": -2.12}, "η_in_HSE06": 0.19}, {"nucleus": "¹⁷O", "count": 1, "place_Å": "1.14 1.63 -0.77", "from_the_nearest_atom_with_the_most_spin_Å": 2.13, "neighbours": "2 Hf at 2.03 to 2.11 Å and 1 Bi at 2.13 Å", "spin_on_each_atom": {"HSE06": 0.108, "DD-PBE0": 0.107, "r²SCAN": 0.104, "PBEsol": 0.099}, "spin_in_its_sphere_in_HSE06": {"s": 0.006, "p": 0.094}, "isotropic_a_MHz": {"HSE06": -48.1, "DD-PBE0": -46.7, "r²SCAN": -48.7, "PBEsol": -36.3}, "core's_part_of_a_in_HSE06_MHz": 15.1, "axial_b_MHz": {"HSE06": -18.5, "DD-PBE0": -18.3, "r²SCAN": -17.6, "PBEsol": -15.9}, "principal_values_in_HSE06_MHz": [-85.1, -29.7, -29.5], "axis_of_b_in_HSE06": "0.45 0.82 -0.35", "quadrupole_coupling_eQVzz/h_MHz": {"HSE06": -4.06, "DD-PBE0": -4.01, "r²SCAN": -3.79, "PBEsol": -3.67}, "η_in_HSE06": 0.39}, {"nucleus": "¹⁷O", "count": 1, "place_Å": "1.81 -1.07 0.30", "from_the_nearest_atom_with_the_most_spin_Å": 2.12, "neighbours": "2 Hf at 2.02 to 2.12 Å and 1 Bi at 2.12 Å", "spin_on_each_atom": {"HSE06": 0.11, "DD-PBE0": 0.11, "r²SCAN": 0.108, "PBEsol": 0.105}, "spin_in_its_sphere_in_HSE06": {"s": 0.006, "p": 0.098}, "isotropic_a_MHz": {"HSE06": -42.6, "DD-PBE0": -41.4, "r²SCAN": -44.2, "PBEsol": -32.1}, "core's_part_of_a_in_HSE06_MHz": 15.9, "axial_b_MHz": {"HSE06": -19.3, "DD-PBE0": -19.2, "r²SCAN": -18.7, "PBEsol": -17.3}, "principal_values_in_HSE06_MHz": [-81.2, -23.4, -23.1], "axis_of_b_in_HSE06": "0.90 -0.29 0.32", "quadrupole_coupling_eQVzz/h_MHz": {"HSE06": -3.46, "DD-PBE0": -3.41, "r²SCAN": -3.21, "PBEsol": -3.1}, "η_in_HSE06": 0.42}, {"nucleus": "¹⁷O", "count": 1, "place_Å": "-1.67 1.19 1.02", "from_the_nearest_atom_with_the_most_spin_Å": 2.29, "neighbours": "3 Hf at 2.15 to 2.23 Å and 1 Bi at 2.29 Å", "spin_on_each_atom": {"HSE06": 0.091, "DD-PBE0": 0.091, "r²SCAN": 0.089, "PBEsol": 0.085}, "spin_in_its_sphere_in_HSE06": {"s": 0.004, "p": 0.075}, "isotropic_a_MHz": {"HSE06": -26.0, "DD-PBE0": -25.0, "r²SCAN": -27.6, "PBEsol": -17.4}, "core's_part_of_a_in_HSE06_MHz": 12.4, "axial_b_MHz": {"HSE06": -15.0, "DD-PBE0": -14.9, "r²SCAN": -14.3, "PBEsol": -12.9}, "principal_values_in_HSE06_MHz": [-56.0, -11.0, -11.0], "axis_of_b_in_HSE06": "0.58 -0.57 -0.58", "quadrupole_coupling_eQVzz/h_MHz": {"HSE06": -1.76, "DD-PBE0": -1.75, "r²SCAN": -1.76, "PBEsol": -1.65}, "η_in_HSE06": 0.37}, {"nucleus": "¹⁷O", "count": 1, "place_Å": "-1.19 -1.59 1.22", "from_the_nearest_atom_with_the_most_spin_Å": 2.33, "neighbours": "3 Hf at 2.11 to 2.24 Å and 1 Bi at 2.33 Å", "spin_on_each_atom": {"HSE06": 0.067, "DD-PBE0": 0.067, "r²SCAN": 0.066, "PBEsol": 0.065}, "spin_in_its_sphere_in_HSE06": {"s": 0.004, "p": 0.053}, "isotropic_a_MHz": {"HSE06": -30.8, "DD-PBE0": -30.0, "r²SCAN": -31.2, "PBEsol": -22.9}, "core's_part_of_a_in_HSE06_MHz": 8.53, "axial_b_MHz": {"HSE06": -10.7, "DD-PBE0": -10.7, "r²SCAN": -10.5, "PBEsol": -9.65}, "principal_values_in_HSE06_MHz": [-52.3, -20.1, -20.1], "axis_of_b_in_HSE06": "0.54 0.70 -0.47", "quadrupole_coupling_eQVzz/h_MHz": {"HSE06": -1.96, "DD-PBE0": -1.95, "r²SCAN": -1.95, "PBEsol": -1.93}, "η_in_HSE06": 0.2}, {"nucleus": "¹⁷O", "count": 1, "place_Å": "0.73 0.70 1.95", "from_the_nearest_atom_with_the_most_spin_Å": 2.19, "neighbours": "2 Hf at 2.06 to 2.07 Å and 1 Bi at 2.19 Å", "spin_on_each_atom": {"HSE06": 0.079, "DD-PBE0": 0.079, "r²SCAN": 0.079, "PBEsol": 0.078}, "spin_in_its_sphere_in_HSE06": {"s": 0.002, "p": 0.068}, "isotropic_a_MHz": {"HSE06": -16.2, "DD-PBE0": -15.6, "r²SCAN": -18.7, "PBEsol": -11.4}, "core's_part_of_a_in_HSE06_MHz": 11.2, "axial_b_MHz": {"HSE06": -13.5, "DD-PBE0": -13.5, "r²SCAN": -13.2, "PBEsol": -12.3}, "principal_values_in_HSE06_MHz": [-43.2, -2.77, -2.59], "axis_of_b_in_HSE06": "0.40 0.30 0.87", "quadrupole_coupling_eQVzz/h_MHz": {"HSE06": -2.35, "DD-PBE0": -2.32, "r²SCAN": -2.2, "PBEsol": -2.17}, "η_in_HSE06": 0.92}, {"nucleus": "¹⁷⁷Hf", "count": 1, "place_Å": "2.87 2.64 -0.46", "from_the_nearest_atom_with_the_most_spin_Å": 3.93, "neighbours": "7 O at 2.03 to 2.24 Å", "spin_on_each_atom": {"HSE06": 0.006, "DD-PBE0": 0.006, "r²SCAN": 0.006, "PBEsol": 0.007}, "spin_in_its_sphere_in_HSE06": {"p": 0.001, "d": 0.006}, "isotropic_a_MHz": {"HSE06": 5.27, "DD-PBE0": 5.39, "r²SCAN": 4.38, "PBEsol": 4.32}, "axial_b_MHz": {"HSE06": 1.14, "DD-PBE0": 1.14, "r²SCAN": 1.04, "PBEsol": 1.05}, "principal_values_in_HSE06_MHz": [7.55, 4.25, 4.01], "axis_of_b_in_HSE06": "0.87 0.44 0.23"}], "agreement_between_methods": {"about": "Each is against HSE06. The overlap is 1 − Σ|s − s′|/Σ(|s| + |s′|) over all atoms, and is 1 where their spins are the same. The counts and the mean are over the shells above that have a principal value of 5 MHz or more in HSE06, and the mean is of the changes' sizes, in the principal value whose axis lies nearest to that of HSE06's largest. DD-PBE0 has nearly HSE06's share of exact exchange in this host, so their agreement is little test.", "DD-PBE0": {"overlap_of_the_atoms'_spins": 0.99, "shells_with_the_same_sign_of_a": "8 of 8", "same_strongest_shell": true, "mean_change_in_the_largest_principal_value_percent": 2}, "r²SCAN": {"overlap_of_the_atoms'_spins": 0.97, "shells_with_the_same_sign_of_a": "8 of 8", "same_strongest_shell": true, "mean_change_in_the_largest_principal_value_percent": 3}, "PBEsol": {"overlap_of_the_atoms'_spins": 0.94, "shells_with_the_same_sign_of_a": "8 of 8", "same_strongest_shell": true, "mean_change_in_the_largest_principal_value_percent": 19}}, "host_crystal": {"space_group": "P2_1/c", "primitive_cell_Å": ["5.1136 0.0000 -0.0068", "0.0000 5.1816 0.0000", "-0.8647 0.0000 5.2237"], "supercell_matrix": [[-1, 2, -1], [1, 2, 1], [2, -1, -1]], "nearest_image_Å": 12.4}, "run_times": ["a rough start in PBEsol or PBEsol+U, an HSE06 relaxation, and the couplings in HSE06 and then in the three other methods, in VASP (144 atoms): 6,192 s on 16 vCPUs (AMD EPYC)."]}